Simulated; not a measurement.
{"material": "I4/m Nb₅Te₄(110) on P6₃/mmc MnAs(10-10)", "family": "joints between two conductors", "design": {"substrate": "MnAs", "film": "Nb5Te4", "fit": 1}, "method": "One abrupt interface between two stoichiometric slabs in vacuum, at 0 K, with the film strained to the substrate. Indices are on the axes of each space group's standard setting. Each crystal was relaxed beforehand in r²SCAN+rVV10 in VASP. The learned potential PET-MAD ranked its faces and endings, and with D3 chose the arrangement, and but for magnetic metals and some other magnets set the film's thinning and inner displacements and each slab's far face, which DFT holds as they are. r²SCAN+rVV10 in our DFT code (PAW, 480 eV, dipole correction) relaxed up to 6 Å on each side of the interface, and the same atoms of each slab alone, for up to three pairs of endings. The values are those of the pair with the highest work of separation less the cost of its two cuts, which is the potential's less what the bare slabs gain in DFT.", "check_against_measurements": {"summary": "The works were compared with published values for 30 pairs. The 6 pairs of solid elements, whose values rest on estimated surface energies, were 0.27 J/m² off (root mean square), but the 24 of a metal on a carbide, nitride or boride, mostly measured as liquid drops and then raised by 28% (the median by which the solid metals' calculated surface energies exceed their liquids' measured surface tensions), were 1.3 J/m² too high on average, and their differences hardly beat predicting none (1.15 against 1.26 J/m²). The work functions of 41 faces, nearly all of elements, were 0.31 eV off, and 0.11 eV too low on average. Works between other compounds, and the distance, are unchecked. About a fifth of the library was added after this comparison: most of its magnets, ordered alloys and semimetals, every crystal of over 24 atoms, and those with Pr, Nd or a noble gas.", "properties": {"work of separation": {"bar": "missed, with an error in a change of 1.18 J/m², against a bar of 0.45 and 1.44 for predicting no change", "least_change_taken_as_resolved": "1.45 J/m²"}, "contact potential": {"bar": "missed, with an error in a change of 0.41 eV, against a bar of 0.30 and 0.82 for predicting no change", "least_change_taken_as_resolved": "0.45 eV"}}}, "warnings": ["r²SCAN often makes a magnetic metal's moments too large, as it may MnAs's.", "Nothing tests how far the two crystals would react in time, or whether this interface could be grown. Other faces, endings or oxygen contents can give very different values."], "substrate": {"formula": "MnAs", "space_group": "P6_3/mmc", "lattice_lengths_A": [3.736, 3.736, 5.686], "face": "(10-10)", "cells_in_the_ending": 1, "outer_planes_before_relaxing": "As, Mn₂ at 1.1 Å, As at 2.2 Å", "on_the_relaxed_bare_face": "each element's outermost atom lies at a depth of 0.0 Å for As and 1.1 Å for Mn", "bare_work_function_eV": 4.91}, "film": {"formula": "Nb5Te4", "space_group": "I4/m", "lattice_lengths_A": [10.336, 10.336, 3.685], "face": "(110)", "cells_in_the_ending": 1, "outer_planes_before_relaxing": "NbTe, Te at 0.9 Å, Nb at 2.0 Å, Nb at 2.5 Å", "on_the_relaxed_bare_face": "each element's outermost atom lies at a depth of 0.0 Å for Te and 0.7 Å for Nb", "note": "The lattice lengths are the unstrained crystal's, and the bare levels the strained film's.", "bare_work_function_eV": 3.93}, "fit": "3 cells of Nb₅Te₄(110) on 4 of MnAs(10-10), with [1-1-3] along [2-42-3], in 85.0 Å² and 118 atoms; the film is strained by +2.9% and +2.2% in the plane and −1.4% along its normal", "values": {"work_of_separation_J_per_m2": 0.78, "shortest_distance_across_A": 2.72, "contact_potential_eV": -0.98}, "standard_errors": {}, "definitions": {"work_of_separation_J_per_m2": "The energy to part the interface into two relaxed slabs, with the film still strained.", "shortest_distance_across_A": "The shortest distance between an atom of the substrate and one of the film.", "contact_potential_eV": "The film's work function less the substrate's, on the bare faces that join."}, "search": ["the learned potential PET-MAD, with D3's dispersion, relaxed 32 placings, and has a work of separation of 1.14 J/m² for this one", "MnAs ends, before relaxing and in one cell of its face, in As, Mn₂ at 1.1 Å, As at 2.2 Å", "Nb₅Te₄ ends, before relaxing and in one cell of its face, in NbTe, Te at 0.9 Å, Nb at 2.0 Å, Nb at 2.5 Å", "the potential has no spin, and was given V in place of Mn", "in the search, magnetic MnAs kept its bulk's structure throughout"], "other_endings": [], "bonding": "shortest distance across 2.72 Å (Nb–As, the film's atom first); contacts within 1.17 times their covalent radii and 0.7 Å of both atoms' shortest: Nb–As 3.5 per nm² at 2.72–2.83 Å, Te–As 1.2 per nm² at 2.80 Å, Te–Mn 2.4 per nm² at 3.17–3.18 Å", "magnetism": ["bulk MnAs is ferromagnetic, with 3.8 µB on Mn and 3.6 µB for each formula unit, which came lowest from 6 collinear starts in VASP's r²SCAN before it was relaxed, by 61 meV for each magnetic atom; longer and non-collinear orders weren't tried, and the real crystal's may differ", "in our DFT code's spheres, which differ from VASP's, its magnetic atoms nearest the interface have 3.7 to 3.8 µB on Mn, against 3.8 µB on Mn at the bare face; inside the slab they have 3.7 µB on Mn", "with spins started as in the bulk, the joined cell has 119.4 µB, and its parts 118.9"], "moments_of_the_structures_atoms_bohr_magnetons": [-0.25, 3.88, 3.88, -0.16, -0.18, 3.69, 3.69, -0.17, -0.16, 3.66, 3.68, -0.15, -0.16, 3.72, 3.77, -0.14, -0.25, 3.88, 3.88, -0.16, -0.18, 3.69, 3.69, -0.17, -0.16, 3.67, 3.66, -0.15, -0.15, 3.84, 3.83, -0.12, -0.25, 3.88, 3.88, -0.16, -0.18, 3.69, 3.69, -0.17, -0.16, 3.66, 3.67, -0.16, -0.15, 3.83, 3.84, -0.09, -0.25, 3.88, 3.88, -0.16, -0.18, 3.69, 3.69, -0.17, -0.16, 3.68, 3.66, -0.17, -0.16, 3.77, 3.73, -0.2, 0.0, -0.0, 0.0, 0.0, 0.0, 0.01, 0.0, -0.0, 0.0, 0.0, 0.03, 0.0, -0.0, 0.01, -0.01, -0.0, -0.04, 0.01, 0.0, -0.0, 0.0, 0.0, 0.0, 0.01, 0.0, 0.0, 0.0, 0.0, -0.0, 0.0, -0.0, -0.0, 0.03, 0.01, -0.05, 0.01, -0.0, 0.01, 0.0, 0.0, 0.0, -0.0, 0.0, 0.0, 0.0, 0.0, -0.0, -0.0, -0.01, 0.01, 0.02, 0.01, 0.04, 0.0], "structure": {"cell_A": [[7.472, 5.686, 0.0], [-7.472, 5.686, 0.0], [0.0, 0.0, 40.32]], "symbols": "As Mn Mn As As Mn Mn As As Mn Mn As As Mn Mn As As Mn Mn As As Mn Mn As As Mn Mn As As Mn Mn As As Mn Mn As As Mn Mn As As Mn Mn As As Mn Mn As As Mn Mn As As Mn Mn As As Mn Mn As As Mn Mn As Te Nb Te Nb Nb Nb Te Nb Te Te Nb Te Nb Nb Nb Te Nb Te Te Nb Te Nb Nb Nb Te Nb Te Te Nb Te Nb Nb Nb Te Nb Te Te Nb Te Nb Nb Nb Te Nb Te Te Nb Te Nb Nb Nb Te Nb Te", "substrate_atoms": 64, "positions_from_the_learned_potential_A": [[-3.74, 7.11, 7.18], [-1.87, 5.69, 8.25], [-1.87, 8.53, 8.25], [-0.0, 9.95, 9.33], [-1.87, 7.11, 10.41], [-3.74, 5.69, 11.49], [-3.74, 8.53, 11.49], [5.6, 4.26, 12.57], [-3.74, 7.11, 13.65], [-1.87, 5.69, 14.72], [-1.87, 8.53, 14.72], [-0.0, 9.95, 15.8], [-1.87, 7.11, 16.88], [-3.74, 5.69, 17.96], [3.74, 2.84, 17.96], [5.6, 4.26, 19.04], [0.0, 1.42, 7.18], [-5.6, 5.69, 8.25], [1.87, 2.84, 8.25], [3.74, 4.26, 9.33], [-5.6, 7.11, 10.41], [-7.47, 5.69, 11.49], [0.0, 2.84, 11.49], [1.87, 4.26, 12.57], [0.0, 1.42, 13.65], [-5.6, 5.69, 14.72], [1.87, 2.84, 14.72], [3.74, 4.26, 15.8], [-5.6, 7.11, 16.88], [0.0, 0.0, 17.96], [0.0, 2.84, 17.96], [1.87, 4.26, 19.04], [0.0, 7.11, 7.18], [1.87, 5.69, 8.25], [1.87, 8.53, 8.25], [-3.74, 4.26, 9.33], [1.87, 7.11, 10.41], [0.0, 5.69, 11.49], [0.0, 8.53, 11.49], [1.87, 9.95, 12.57], [0.0, 7.11, 13.65], [1.87, 5.69, 14.72], [1.87, 8.53, 14.72], [-3.74, 4.26, 15.8], [1.87, 7.11, 16.88], [0.0, 5.69, 17.96], [0.0, 8.53, 17.96], [1.87, 9.95, 19.04], [3.74, 7.11, 7.18], [5.6, 5.69, 8.25], [-1.87, 2.84, 8.25], [-0.0, 4.26, 9.33], [-1.87, 1.42, 10.41], [3.74, 5.69, 11.49], [-3.74, 2.84, 11.49], [-1.87, 4.26, 12.57], [3.74, 7.11, 13.65], [5.6, 5.69, 14.72], [-1.87, 2.84, 14.72], [-0.0, 4.26, 15.8], [-1.87, 1.42, 16.88], [3.74, 5.69, 17.96], [-3.74, 2.84, 17.96], [-1.87, 4.26, 19.04], [-4.4, 6.18, 33.14], [1.02, 6.18, 32.43], [-1.1, 4.28, 32.33], [-3.68, 4.29, 31.08], [-5.9, 6.18, 30.54], [-0.7, 6.18, 30.16], [-3.34, 6.19, 28.97], [-5.46, 4.3, 28.5], [-0.13, 4.28, 28.12], [-4.3, 4.26, 25.95], [1.02, 4.25, 25.57], [-1.07, 6.11, 25.15], [-3.68, 6.13, 23.94], [1.49, 2.14, 23.48], [-0.61, 4.24, 22.97], [-3.24, 4.25, 21.84], [-5.5, 5.82, 21.26], [-0.04, 6.33, 20.86], [3.07, 8.08, 33.14], [1.02, 2.39, 32.43], [6.37, 6.18, 32.33], [3.8, 6.19, 31.08], [1.57, 8.08, 30.54], [-0.7, 2.39, 30.16], [4.14, 8.08, 28.97], [2.02, 6.19, 28.5], [-0.13, 0.49, 28.12], [3.17, 6.15, 25.95], [-6.45, 6.14, 25.57], [-1.07, 2.39, 25.16], [3.8, 8.06, 23.94], [1.51, 9.94, 23.53], [6.56, 6.31, 23.04], [3.96, 6.24, 21.72], [1.97, 8.37, 21.25], [-0.03, 2.17, 20.85], [3.07, 4.29, 33.14], [1.02, 9.97, 32.43], [-1.1, 8.07, 32.33], [-3.68, 8.08, 31.08], [1.57, 4.29, 30.54], [-0.7, 9.97, 30.16], [4.14, 4.29, 28.97], [2.02, 2.4, 28.5], [-0.13, 8.07, 28.12], [-4.3, 8.05, 25.95], [1.02, 8.04, 25.57], [-1.13, 9.94, 25.07], [3.66, 4.26, 23.9], [1.49, 6.36, 23.48], [-0.9, 7.9, 23.04], [-3.51, 7.95, 21.73], [1.84, 4.25, 21.66], [-0.37, 9.94, 21.36]], "relaxed_positions_A": [[-3.74, 7.11, 7.18], [-1.87, 5.69, 8.25], [-1.87, 8.53, 8.25], [0.0, 9.95, 9.33], [-1.87, 7.11, 10.41], [-3.74, 5.69, 11.49], [-3.74, 8.53, 11.49], [5.6, 4.26, 12.57], [-3.74, 7.11, 13.65], [-1.86, 5.69, 14.72], [-1.87, 8.52, 14.72], [0.01, 9.95, 15.73], [-1.86, 7.09, 16.93], [-3.74, 5.64, 17.88], [3.71, 2.87, 17.86], [5.58, 4.26, 18.84], [0.0, 1.42, 7.18], [-5.6, 5.69, 8.25], [1.87, 2.84, 8.25], [3.74, 4.26, 9.33], [-5.6, 7.11, 10.41], [-7.47, 5.69, 11.49], [0.0, 2.84, 11.49], [1.87, 4.26, 12.57], [0.0, 1.42, 13.65], [-5.61, 5.69, 14.73], [1.86, 2.84, 14.74], [3.74, 4.27, 15.72], [-5.61, 7.11, 16.92], [0.02, -0.04, 17.89], [0.0, 2.9, 17.95], [1.94, 4.26, 19.02], [0.0, 7.11, 7.18], [1.87, 5.69, 8.25], [1.87, 8.53, 8.25], [-3.74, 4.26, 9.33], [1.87, 7.11, 10.41], [0.0, 5.69, 11.49], [0.0, 8.53, 11.49], [1.87, 9.95, 12.57], [0.0, 7.11, 13.65], [1.86, 5.69, 14.74], [1.87, 8.52, 14.73], [-3.74, 4.26, 15.73], [1.86, 7.1, 16.93], [-0.01, 5.63, 17.95], [0.03, 8.57, 17.9], [1.92, 9.96, 19.14], [3.74, 7.11, 7.18], [5.6, 5.69, 8.25], [-1.87, 2.84, 8.25], [0.0, 4.26, 9.33], [-1.87, 1.42, 10.41], [3.74, 5.69, 11.49], [-3.74, 2.84, 11.49], [-1.87, 4.26, 12.57], [3.74, 7.11, 13.65], [5.61, 5.7, 14.72], [-1.86, 2.84, 14.72], [-0.01, 4.27, 15.75], [-1.86, 1.45, 16.93], [3.72, 5.66, 17.86], [-3.76, 2.89, 17.88], [-1.95, 4.26, 18.91], [-4.74, 6.19, 33.35], [0.68, 6.19, 32.64], [-1.44, 4.29, 32.54], [-4.01, 4.3, 31.29], [-6.24, 6.19, 30.75], [-1.04, 6.19, 30.37], [-3.67, 6.19, 29.18], [-5.79, 4.31, 28.71], [-0.47, 4.29, 28.33], [-4.64, 4.27, 26.16], [0.68, 4.26, 25.78], [-1.39, 6.12, 25.22], [-4.06, 6.05, 24.08], [1.23, 2.17, 23.64], [-0.68, 4.26, 23.07], [-3.31, 4.26, 21.98], [-5.67, 5.74, 21.54], [-0.16, 6.37, 21.04], [2.73, 8.09, 33.35], [0.68, 2.4, 32.64], [6.03, 6.19, 32.54], [3.46, 6.2, 31.29], [1.23, 8.09, 30.75], [-1.04, 2.4, 30.37], [3.8, 8.09, 29.18], [1.68, 6.2, 28.71], [-0.47, 0.5, 28.33], [2.83, 6.16, 26.16], [-6.79, 6.15, 25.78], [-1.39, 2.41, 25.22], [3.41, 8.16, 24.09], [1.11, 9.94, 23.74], [6.37, 6.21, 23.19], [3.74, 6.26, 21.95], [1.8, 8.47, 21.54], [-0.16, 2.16, 21.04], [2.73, 4.3, 33.35], [0.68, 9.98, 32.64], [-1.44, 8.08, 32.54], [-4.01, 8.09, 31.29], [1.23, 4.3, 30.75], [-1.04, 9.98, 30.37], [3.8, 4.3, 29.18], [1.68, 2.41, 28.71], [-0.47, 8.08, 28.33], [-4.64, 8.06, 26.16], [0.68, 8.05, 25.78], [-1.49, 9.95, 25.26], [3.32, 4.26, 24.06], [1.23, 6.35, 23.64], [-1.11, 8.0, 23.19], [-3.73, 7.95, 21.95], [1.69, 4.26, 21.73], [-0.59, 9.95, 21.32]], "largest_force_eV_per_A": 0.051}, "run_times": ["structure search with the learned potential PET-MAD and D3 (118 atoms): 154 s on 16 vCPUs (AMD EPYC).", "r²SCAN+rVV10 relaxation of a slab in our DFT code, 3 runs (54 to 118 atoms): 91 to 2,108 s each on 16 vCPUs (AMD EPYC, Intel Xeon).", "r²SCAN+rVV10 single point of a slab in our DFT code (118 atoms): 419 s on 60 vCPUs (Intel Xeon).", "r²SCAN+rVV10 single point of a slab in our DFT code, 2 runs (54 to 64 atoms): 87 s each on 16 vCPUs (AMD EPYC)."]}